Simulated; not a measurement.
{"formula": "C8H11N3O4", "space_group": "P2_1", "property": "band gap under pressure", "method": {"name": "r²SCAN+rVV10, from cells of slightly less and more volume with the shape and atoms relaxed, at 0 K", "program": "dft", "known_error": "In our tests of r²SCAN on nine mostly stiff crystals without moments, the gap's dE/d ln V was on average 1.0 eV from the measured one and its dE/dP 7 meV per GPa, though a soft crystal's error per GPa can be many times that."}, "notes": ["Its molecules, chains or layers are only weakly bound to one another, so the modulus, and any slope per GPa, is rough.", "The remaining notes are on the crystal's structure and ground state.", "In a crystal of molecules, the gap in r²SCAN+rVV10 was typically 35 to 45% narrower than by G₀W₀ in our tests."], "caution": "Some of these results are doubtful; see the notes after them.", "structure": {"cell": {"a": 8.323, "b": 5.181, "c": 10.427, "beta": 102.2}, "sites": [["C", "2a", 0.1182, 0, 0.1978], ["C", "2a", 0.1443, 0.0314, 0.6394], ["C", "2a", 0.216, 0.8011, 0.1423], ["C", "2a", 0.2205, 0.1957, 0.8539], ["C", "2a", 0.2391, 0.2139, 0.5954], ["C", "2a", 0.3057, 0.5961, 0.2347], ["C", "2a", 0.322, 0.3798, 0.8176], ["C", "2a", 0.3321, 0.392, 0.6824], ["H", "2a", 0.0643, 0.8874, 0.7996], ["H", "2a", 0.0717, 0.8891, 0.5765], ["H", "2a", 0.1334, 0.7062, 0.06], ["H", "2a", 0.1823, 0.8097, 0.3538], ["H", "2a", 0.2014, 0.1833, 0.9533], ["H", "2a", 0.2437, 0.2214, 0.4926], ["H", "2a", 0.308, 0.9026, 0.0999], ["H", "2a", 0.3965, 0.5317, 1.0019], ["H", "2a", 0.4183, 0.5796, 0.5412], ["H", "2a", 0.4511, 0.7113, 0.8796], ["H", "2a", 0.493, 0.7049, 0.698], ["O", "2a", 0.048, 0.1763, 0.1288], ["O", "2a", 0.1109, 0.9765, 0.321], ["O", "2a", 0.2852, 0.5908, 0.3521], ["O", "2a", 0.3949, 0.4443, 0.188], ["N", "2a", 0.1372, 0.0245, 0.7666], ["N", "2a", 0.4168, 0.5377, 0.909], ["N", "2a", 0.429, 0.5646, 0.6396]], "relaxed_in": "r²SCAN+rVV10", "starting_structure": "a measured one from the Crystallography Open Database"}, "values": {"gap_slope_with_pressure_meV_per_GPa": -116, "gap_slope_with_log_volume_eV": 2.48, "least_direct_gap_slope_with_log_volume_eV": 0.45, "hydrostatic_bulk_modulus_GPa": 21.5}, "ground_state": {"method": "r²SCAN+rVV10", "program": "dft", "energy_above_hull_meV_per_atom": 138, "band_gap_eV": 3.14, "magnetic_order": "none"}, "notes_on_the_results": {"notes": ["With 2% less and more volume (steps of 0.02 in ln V), and the shape and atoms relaxed, the pressure changes by +0.46 and −0.40 GPa, which is a bulk modulus of 21.5 GPa. Each 1% of volume changes a by 0.95%, b by −0.25% and c by 0.32%, and the angles too.", "The r²SCAN+rVV10 gap changes by −51 meV when squeezed and by +48 meV when stretched, so dE/d ln V is 2.48 eV and dE/dP is −115.6 meV per GPa.", "The least direct gap changes by −10 meV when squeezed and by +8 meV when stretched, so its dE/d ln V is 0.45 eV and its dE/dP is −21.1 meV per GPa.", "A slope of under 1 eV in the volume is within the method's error, so even its sign is unsure.", "The remaining notes are on the crystal's structure and ground state.", "Its volume ends 6% smaller than in the measured structure from which it began. The calculation leaves out thermal and zero-point expansion."]}, "run_times": {"this_property": ["r²SCAN+rVV10 relaxation in a fixed cell, 7 runs (52 atoms, 96 k-points): from 30 s (2 steps) to 2.1 min (9 steps) on 16 vCPUs (Intel Xeon), summing to 9.3 min.", "r²SCAN+rVV10 single point with band energies, 3 runs (52 atoms, 24 k-points, bands at 34 k-points): 14 to 27 s each on 16 vCPUs (Intel Xeon), summing to 58 s.", "Together these used 2.7 vCPU-hours."]}}